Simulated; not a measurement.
{"formula": "NH4Be(NH3)F3·NH3", "space_group": "P2_12_12_1", "property": "Bader charges", "method": {"name": "r²SCAN+rVV10, with Bader's analysis of the density", "program": "our DFT code", "known_error": "In our tests on over 100 crystals, our DFT code's and VASP's mean charges of an element differed by 0.01 e in the median, and by about 0.3 e at most, in perchlorates, where our DFT code's match a calculation with all the electrons."}, "notes": ["Sites are numbered by element in the order of the structure's list, and are given only where an element's atoms differ by 0.05 e or more.", "A Bader charge is not an oxidation state: in a salt it's usually smaller, and in an alloy it also counts how the atoms share the space.", "Our own script averages the atoms' charges, and gives any maximum of the density on a bond between two like atoms of a non-metal or metalloid to those atoms.", "The remaining notes are on the crystal's structure and ground state.", "In a crystal of molecules, the gap in r²SCAN+rVV10 was typically 35 to 45% narrower than by G₀W₀ in our tests."], "structure": {"cell": {"a": 6.432, "b": 8.037, "c": 10.484}, "sites": [["Be", "4a", 0.0336, 0.1334, 0.1056], ["N", "4a", 0.0387, 0.349, 0.0816], ["N", "4a", 0.0565, 0.1886, 0.7462], ["N", "4a", 0.2772, 0.7685, 0.9128], ["H", "4a", 0.0055, 0.1502, 0.8345], ["H", "4a", 0.0728, 0.7247, 0.8119], ["H", "4a", 0.0291, 0.4188, 0.1629], ["H", "4a", 0.0745, 0.8878, 0.4799], ["H", "4a", 0.1003, 0.1877, 0.3613], ["H", "4a", 0.1313, 0.0898, 0.7029], ["H", "4a", 0.1615, 0.2843, 0.7569], ["H", "4a", 0.1773, 0.3852, 0.0423], ["H", "4a", 0.1714, 0.3323, 0.4625], ["H", "4a", 0.2349, 0.8587, 0.9755], ["F", "4a", 0.0494, 0.5526, 0.5186], ["F", "4a", 0.1081, 0.5934, 0.2803], ["F", "4a", 0.2417, 0.9271, 0.6273]], "relaxed_in": "r²SCAN+rVV10", "starting_structure": "a calculated one from the Materials Project"}, "values": {"mean_charges_e": {"Be": 1.77, "N": -1.25, "H": 0.46, "F": -0.88}, "charges_of_unlike_sites_e": {"N1": -1.34, "N2": -1.24, "N3": -1.18, "H1": 0.5, "H2": 0.53, "H3": 0.45, "H4": 0.45, "H5": 0.41, "H6": 0.51, "H7": 0.5, "H8": 0.46, "H9": 0.43, "H10": 0.4}, "mean_basin_volumes_Å3": {"Be": 1.3, "N": 17.8, "H": 3.1, "F": 16.4}}, "ground_state": {"method": "r²SCAN+rVV10", "program": "our DFT code", "energy_above_hull_meV_per_atom": 2, "magnetic_order": "none"}, "run_times": {"this_property": ["Our DFT code, r²SCAN+rVV10 single point with Bader charges (68 atoms, 72 k-points): 56 s on 16 vCPUs (Intel Xeon)."]}}